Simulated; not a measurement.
{"formula": "SmCr2Si2", "space_group": "I4/mmm", "property": "magnetic moments under pressure", "method": {"name": "r²SCAN, from cells of slightly less and more volume with the shape and atoms relaxed, at 0 K", "program": "our DFT code", "known_error": "In our tests of r²SCAN on three strongly magnetic metals, the net moment's fall with pressure was within 12% of the measured one in two of them, but three times too small in YFe₂, and in 29 crystals whose d ln m/d ln V was 1 or more, another meta-GGA found no magnetic order in half, and typically differed by a factor of two in the rest; none of those tests used our PAW files with 4f in the core."}, "notes": ["r²SCAN can give V, Cr or Mn moments that are too large, or that the real metal lacks, and may then make it far too soft. In one test, on ten metals in which a third or more of the atoms were of those elements and had at least 1 μB, three bulk moduli were 24 to 43% below the measured ones, and the rest within 18%.", "The remaining notes are on the crystal's structure and ground state.", "Sm is calculated as trivalent, with its 4f electrons held in the core, so their moment and levels are left out. Its PAW file is pslibrary's, regenerated with an added f projector that was set by agreement with VASP.", "r²SCAN can give a metal moments that are too large, or that the real one lacks, and can choose the wrong order.", "r²SCAN's large moments on Cr made several metals' volumes over 5% too large in our tests."], "values": {"log_moment_slope_with_log_volume": 0.95, "hydrostatic_bulk_modulus_GPa": 99.0}, "structure": {"cell": {"a": 4.039, "c": 10.737}, "sites": [["Sm", "2a", 0, 0, 0], ["Cr", "4d", 0, 0.5, 0.25], ["Si", "4e", 0, 0, 0.3875]], "relaxed_in": "r²SCAN", "starting_structure": "a calculated one from the Materials Project"}, "ground_state": {"method": "r²SCAN", "program": "our DFT code", "energy_above_hull_meV_per_atom": 0, "magnetic_order_without_4f_moments": "antiferromagnetic"}, "notes_on_the_results": {"notes": ["With 2% less and more volume (steps of 0.02 in ln V), and the shape and atoms relaxed, in the same magnetic order, the pressure changes by +2.06 and −1.90 GPa, which is a bulk modulus of 99.0 GPa. Each 1% of volume changes a by 0.36% and c by 0.27%.", "The integral of the spin density's size, which is 1.47 μB per atom, changes by −1.96% when squeezed and by +1.86% when stretched, so d ln m/d ln V is 0.95."]}, "run_times": {"this_property": ["Our DFT code, r²SCAN relaxation in a fixed cell, 5 runs (5 atoms, 972 k-points, spin-polarised): from 11 s (1 step) to 17 s (3 steps) on 16 vCPUs (AMD EPYC), summing to 69 s."]}}